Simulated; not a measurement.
{"formula": "NdBi2O4I", "space_group": "P4/mmm", "property": "point defect", "of": {"defect": "O vacancy"}, "method": {"name": "r²SCAN supercell at one k-point, searched from several starting structures in PBEsol, corrected for its size, and set against HSE06's band edges", "program": "VASP 6.6.1, with our DFT code for the band edges and the permittivity, and pydefect 0.10.1 for the correction", "known_error": "Seven anion vacancies' levels were 0.6 eV from measured ones on average; formation energies were 0.5 eV off for Schottky and Frenkel pairs, nearly all in halides, and a like calculation of neutral oxygen vacancies was 0.8 eV off."}, "notes": ["Charges from +2 to 0 were calculated, in a supercell of 64 atoms whose images lie 11.3 Å apart. There, at one mean-value k-point, away from Γ, VASP relaxed six defect structures with PBEsol, and then, with r²SCAN, the best at each charge that the defect held. A relaxation stops, often at its first step in the second functional, once it is predicted to gain under 4 meV more in the first or 8 meV in the second, and that gain is counted. One that runs out of steps may have up to 50 meV left. The size correction (after Kumagai and Oba) uses a static permittivity of 17 to 37 by axis.", "The competing phases have Nd only as trivalent, so a real phase with another valence could raise the defect's least cost.", "The remaining notes are on the crystal's structure and ground state.", "Nd is calculated as trivalent, with its 4f electrons held in the core, so their moment and levels are left out. Its PAW file is pslibrary's, regenerated with an added f projector that was set by agreement with VASP.", "The gap in r²SCAN is typically 20 to 30% too narrow, by our tests.", "With spin–orbit coupling a gap in r²SCAN is usually too narrow, so it needn't be nearer the real one than the gap without.", "The ground state's values with spin–orbit coupling are our DFT code's without it, plus the changes that VASP finds in r²SCAN, since our DFT code can't add it with our PAW files that hold 4f electrons in the core."], "caution": "Some of these results are doubtful; see the notes after them.", "structure": {"cell": {"a": 3.978, "c": 9.744}, "sites": [["Nd", "1a", 0, 0, 0], ["Bi", "2h", 0.5, 0.5, 0.2587], ["O", "4i", 0, 0.5, 0.1499], ["I", "1b", 0, 0, 0.5]], "relaxed_in": "r²SCAN", "starting_structure": "a measured one from the Crystallography Open Database"}, "values": {"host_band_gap_eV": 2.04, "stable_charges": [2, 1], "further_charges_may_be_stable": true, "transition_levels": [{"charges": "+2/+1", "above_valence_band_eV": null, "below_conduction_band_eV": null}], "formation_energy_with_fermi_level_at_valence_band_top_eV": {"+2": -2.26, "+1": null}, "formation_energy_with_fermi_level_in_mid_gap_eV": -0.22, "growth_for_these_energies": {"favours_the_defect": "most", "chemical_potentials_from_elements_at_0_K_eV": {"O": -2.47}, "in_equilibrium_with": ["elemental Bi", "I₂ gas at 1000 K and 1 bar", "solid Nd₃O₄I (structure by analogy)"]}, "opposite_growth": {"chemical_potentials_from_elements_at_0_K_eV": {"O": -1.33}, "in_equilibrium_with": ["I₂ gas at 1000 K and 1 bar", "solid Nd₃Bi₅O₁₂ (structure by analogy)", "solid Bi₅O₇I from the Materials Project"], "adds_to_formation_energy_eV": 1.14}, "unpaired_electrons": {"+2": 0, "+1": 1}}, "ground_state": {"method": "r²SCAN", "program": "our DFT code", "energy_above_hull_meV_per_atom": 0, "magnetic_order_without_4f_moments": "none"}, "notes_on_the_results": {"notes": ["Aligned by the mean electrostatic potential, HSE06's valence-band top lies 0.35 eV below r²SCAN's, and its conduction-band bottom 0.09 eV above r²SCAN's, whose gap is 1.60 eV with the supercell's settings. These values leave out spin–orbit coupling, which narrows the ground state's gap by 0.34 eV. The 4f electrons of Nd are held in the core, so any band edge, level or trapping that they would bring is left out. Unless it is said below, a deep level stays put while those edges move, so its depth changes by that edge's shift.", "It isn't known whether the defect can turn negative.", "At a charge of +2, its 2 nearest Bi (at first 2.25 Å away) move about 0.35 Å outwards, and its 2 nearest Nd (at first 2.47 Å away) move about 0.15 Å outwards. At a charge of +1 the defect has the localised electron. 49% of its orbital is on one Bi. The Bi's 3 bonds to O, of 2.14 to 2.22 Å, lengthen by 0.08 Å, and its 2 bonds to I, of 3.40 Å, lengthen by 0.32 Å. The Bi moves 0.34 Å relative to those neighbours.", "At a charge of 0 it or the atoms near it can rearrange, but the best such structure that was found misses being stable by 0.15 eV where it comes nearest: its 2 nearest Bi (at first 2.25 Å away) move about 0.15 Å inwards, and its 2 nearest Nd (at first 2.47 Å away) move about 0.1 Å outwards.", "The following capture's numbers are only for information, and aren't settled, since the energy of one of its two charges isn't. At a charge of +1 the defect can capture a hole from the valence-band top, which frees 1.81 eV. The atoms then move, by 5.8 amu^½ Å in mass-weighted distance, and give 0.90 eV to phonons, so the emission peaks at 0.90 eV. Of that relaxation, 0.22 eV is the correction for the cell's size, mostly for the ions' polarisation beyond it. The motion and its forces are only those within the cell. By the forces that set off that motion, the phonons' mean energy is 32 meV, and so the Huang–Rhys factor is 28. That makes the band 0.40 eV wide at half its height in the cold, and 0.54 eV at 300 K. The two states' parabolas cross 0.22 eV up, which is the classical barrier to capture without light. Any error in HSE06's gap passes into these energies.", "These further numbers aren't settled. By r²SCAN's own states, at +2, +1 and 0, without the trapped one, the metastable (+1/0) lies 0.11 eV below the conduction-band bottom, and (+2/0) lies 0.05 eV below the conduction-band bottom.", "At a charge of +1 the electron is loosely trapped. In our tests such ones came out up to 1.1 eV deeper than in HSE06, so that charge's energy and levels aren't settled. Whether a charge more negative than +1 is stable isn't known, since that turns on an energy that this method can't give.", "These numbers aren't settled, and are only for information. With the Fermi level at the valence-band top, the formation energy came out at −0.46 eV at a charge of +1 and 1.58 eV or less at 0. A bound isn't a run's energy, but that of the next charge with a weakly bound carrier added. A localised carrier's energy is from an orbital of the distorted cell without it, and moves with its band edge from r²SCAN to HSE06. Counted from the valence-band top, the runs put the level (+2/+1) at 1.81 eV.", "I₂ and O₂ are taken as no richer than at 1000 K and 1 bar, and all else is at 0 K. With the Fermi level less than 1.13 eV above the valence-band top its energy is below zero, so it would form until it had pushed the Fermi level back.", "The remaining notes are on the crystal's structure and ground state.", "The ground state's band edges weren't searched for again with spin–orbit coupling, so its gap with that may be too wide."]}, "run_times": {"this_property": ["Our DFT code, r²SCAN single point, 2 runs (8 atoms): 6 s (64 k-points) and 10 s (256 k-points) on 4 vCPUs (Intel Xeon).", "Our DFT code, HSE06 single point with band energies (8 atoms, 64 k-points, bands at 1 k-point): 30 s on 16 vCPUs (Intel Xeon).", "Our DFT code, r²SCAN single point with band energies (8 atoms, 150 k-points, bands at 4 k-points): 7 s on 4 vCPUs (Intel Xeon).", "Our DFT code, r²SCAN DFPT Γ-point phonons, permittivity and Born charges with their ground state (8 atoms, 100 k-points, 400-point k-mesh for the field's response in a reduced basis, 864-point k-mesh for the sum of the electric susceptibility): 2.0 min on 16 vCPUs (AMD EPYC).", "pydefect, finite-size charge corrections, 9 runs: 1 to 5 s each on 4 vCPUs (AMD EPYC), summing to 24 s.", "Its runs, timed or not, include those on the perfect crystal, and any on an element, but not those behind its hull of competing phases."]}}